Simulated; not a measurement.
{"material": "amorphous SiO₂/largely crystalline HfO₂ with an oxide layer of 75% Mg and 25% Zr", "family": "dipole layers between amorphous silica and largely crystalline hafnia", "design": {"dopant": "Zr", "codopant": "Mg", "share": 75}, "added_cations_1e14_per_cm2": {"Mg": 5.44, "Zr": 1.81}, "method": "Learned potentials made this structure. NEP89 quenched the two films, and PET-MAD relaxed them, and then, with every mass set to 25 u, melted the middle of the stack at 5000 K, held it at 3200 K for 4.5 ps, cooled it to 1400 K in 9 ps and then to 100 K, and relaxed it. r²SCAN at 500 eV (PAW, Γ point, dipole correction) then relaxed it for up to 12 steps, towards 0.12 eV/Å. Atoms tagged 0 stayed where the potentials put them, and those tagged 2 moved as one body. The undoped stacks' and crystalline oxides' values were calculated beforehand in the DFT code, with the same PAW files. A threshold shift is the vacuum step of a blank, which is the same stack with a layer of HfO₂, less this stack's.", "check_against_measurements": "This method missed its check: for six elements, differences between mean shifts were 0.32 V off, where 0.25 was allowed and predicting no change gives 0.44. That supports a large change's direction, and not its size. The other quantities are unchecked. No measured shift was compared for Zr.", "limits": "There is no silicon channel, gate metal or fixed charge, and the layer was put at the interface by hand. The potentials have no explicit long-range electrostatics. PET-MAD's energies favour large dipoles more than r²SCAN's do, so it probably exaggerates differences between layers. The slab's free faces can set its gap. The melt's height is fixed by an assumed volume for each oxide, which the added thickness mostly repeats.", "note": "This is one small glass. Its step scatters from glass to glass by 0.6 to 1.2 V, depending on the layer, so only the mean of many is a prediction. A state's shares are as the DFT code divides it among the atoms, and another division would give other shares.", "zero_of_the_shifts": "The blank only adds HfO₂ to HfO₂, which should shift nothing, yet its vacuum step lies 0.26 ± 0.05 V from that of the stack with no layer, for an unknown cause. So the zero of these shifts is unsure by about that much, and those from the blank were mostly more negative than the measured ones. This layer's mean shift is negative from the blank and positive from the stack with no layer, so the calculation doesn't show which way it moves a threshold.", "threshold_shift_of_all_cells_V": {"mean": -0.155, "standard_error": 0.074, "cells": 128, "mean_from_the_stack_with_no_layer": 0.11}, "r2SCAN": {"vacuum_step_hafnia_less_silica_eV": 0.587, "slab_gap_eV": 3.493, "highest_filled_state_shares": {"Si": 0.0, "O": 0.95, "Hf": 0.05, "Mg": 0.0, "Zr": 0.0}, "lowest_empty_state_shares": {"Si": 0.26, "O": 0.69, "Hf": 0.0, "Mg": 0.05, "Zr": 0.0}, "threshold_shift_V": -1.747, "largest_force_left_eV_per_angstrom": 0.064, "dopants": {"Mg": {"effective_coordination_number": 4.0, "oxygen_bond_angstrom": 2.009, "share_of_its_oxygens_on_Si": 0.88, "share_of_its_oxygens_on_Hf": 0.33}, "Zr": {"effective_coordination_number": 5.3, "oxygen_bond_angstrom": 2.067, "share_of_its_oxygens_on_Si": 0.64, "share_of_its_oxygens_on_Hf": 0.36}}, "Si_O_Si_bridges": 37, "oxygens_on_one_Si": 23, "O_O_bonds": 0}, "structure_from_the_learned_potentials": {"cell_angstrom": [10.5, 10.5, 29.0], "elements": "Si Si O O Si O Si O Si Si O O O O O O Si O O Si O O Si O O O O O Si O O O O Si O O Si Si O O Si O Si Si O O Si Si O O O O O O Si O O O O O O O Si O O Si O Si Si O O Si O O O O O O Hf O Hf O O O Hf O O O O O O O Hf O O Hf O O O Hf O Hf Hf Hf Hf O Hf O Hf Hf O Hf O O O O O Hf O O Hf Hf O O Hf Hf O O O O O O O O O Hf Hf O O O Hf O Hf Hf Mg Mg Mg Mg O O Mg Mg O Zr O Zr O O O O O O", "tags": "010100001110000111011110010011111110011000011100010101100011100111101110222111122111211111221222111121221221211221212112212121111211122211211112111111111111111111", "positions_angstrom": [[4.026, 0.804, 6.342], [9.891, 4.393, 16.332], [7.85, 9.579, 5.496], [7.059, 7.242, 10.16], [6.425, 9.243, 6.254], [7.815, 1.216, 8.71], [9.622, 6.257, 6.171], [5.628, 2.714, 8.99], [7.397, 0.444, 13.813], [2.802, 2.622, 10.94], [7.452, 6.941, 12.803], [0.784, 2.546, 5.651], [5.471, 4.987, 5.703], [0.204, 5.222, 5.471], [9.85, 6.064, 7.79], [4.699, 7.595, 8.82], [6.514, 1.534, 9.721], [2.468, 9.778, 9.7], [6.724, 6.075, 7.763], [6.013, 6.68, 9.097], [10.305, 4.162, 9.718], [3.429, 3.988, 10.247], [7.826, 6.328, 11.338], [9.876, 7.841, 5.824], [8.093, 5.905, 5.662], [5.616, 0.27, 9.941], [2.8, 4.302, 5.591], [1.184, 4.244, 7.664], [6.853, 6.223, 14.153], [7.38, 1.82, 11.106], [1.298, 6.319, 9.637], [2.22, 1.884, 9.571], [9.373, 6.517, 18.85], [4.725, 4.008, 9.272], [5.261, 5.42, 9.844], [3.598, 0.368, 7.876], [8.024, 10.09, 8.62], [0.458, 6.885, 11.144], [7.467, 4.699, 14.253], [4.524, 2.376, 6.186], [1.084, 0.961, 5.954], [5.212, 10.276, 5.87], [9.383, 9.387, 6.066], [8.625, 0.661, 11.184], [7.437, 4.804, 11.24], [3.84, 1.961, 11.871], [1.238, 4.073, 6.052], [2.177, 0.593, 8.664], [4.113, 4.438, 7.843], [0.781, 0.119, 15.228], [6.049, 7.687, 5.855], [1.165, 6.06, 12.302], [2.629, 0.649, 5.474], [8.441, 9.86, 10.178], [10.35, 3.144, 10.989], [6.734, 9.429, 7.856], [9.28, 9.691, 7.671], [1.032, 0.646, 7.542], [9.914, 1.584, 10.738], [1.401, 3.145, 11.58], [0.775, 8.466, 11.183], [10.432, 10.447, 5.373], [4.257, 4.004, 6.286], [9.687, 3.713, 12.338], [7.371, 6.987, 15.478], [2.305, 9.038, 11.284], [2.66, 9.957, 12.493], [0.467, 5.274, 8.684], [1.908, 1.516, 15.397], [8.584, 0.084, 12.673], [3.265, 7.694, 11.328], [6.55, 6.152, 6.169], [5.438, 9.909, 22.815], [7.903, 8.49, 21.472], [2.888, 10.032, 22.928], [8.861, 8.656, 17.655], [0.633, 4.442, 17.358], [9.33, 2.76, 19.198], [2.375, 3.41, 17.615], [10.411, 10.06, 22.971], [9.739, 1.486, 22.618], [2.641, 7.479, 14.881], [4.286, 6.87, 18.601], [9.394, 0.664, 17.397], [9.506, 4.823, 22.485], [3.175, 0.483, 15.03], [5.46, 2.963, 14.698], [5.338, 8.517, 20.63], [6.749, 3.585, 19.153], [0.0, 4.901, 20.79], [2.999, 6.69, 22.856], [7.927, 4.638, 21.301], [5.62, 1.766, 18.87], [0.503, 3.149, 22.765], [8.372, 6.515, 22.946], [6.659, 10.094, 21.245], [6.92, 6.244, 19.181], [0.919, 9.998, 19.264], [5.298, 5.2, 20.831], [2.614, 6.912, 17.385], [5.467, 1.434, 21.009], [4.828, 8.92, 18.606], [4.142, 8.372, 22.367], [1.832, 3.145, 21.239], [7.658, 10.302, 17.2], [2.655, 8.399, 20.952], [1.544, 10.096, 21.322], [9.242, 2.952, 15.978], [4.194, 1.186, 22.619], [0.173, 1.353, 18.718], [0.968, 8.095, 16.897], [9.564, 8.165, 22.523], [0.312, 6.575, 22.827], [6.882, 0.023, 19.247], [2.733, 4.937, 21.012], [1.454, 1.629, 17.07], [5.72, 1.876, 23.627], [5.253, 5.01, 18.643], [8.012, 10.325, 15.212], [8.59, 3.095, 23.327], [6.868, 6.464, 21.429], [8.686, 4.544, 19.264], [7.978, 1.005, 21.897], [1.519, 2.827, 19.319], [4.262, 5.073, 22.521], [7.771, 7.009, 17.413], [5.203, 6.068, 14.058], [4.17, 3.25, 18.692], [10.371, 5.168, 15.004], [3.418, 3.15, 22.69], [0.119, 8.237, 20.902], [4.292, 0.317, 18.662], [7.797, 2.032, 14.065], [5.491, 6.902, 22.803], [2.672, 1.281, 21.098], [1.626, 6.6, 21.258], [7.136, 3.281, 15.753], [5.882, 4.688, 16.715], [5.95, 4.428, 23.307], [6.356, 8.601, 17.431], [2.188, 9.235, 15.544], [1.587, 6.807, 19.109], [0.058, 8.159, 18.68], [6.78, 2.943, 22.387], [3.216, 6.667, 13.216], [4.532, 9.474, 9.212], [4.123, 0.602, 13.219], [7.713, 3.504, 12.639], [3.346, 5.113, 16.939], [9.402, 6.64, 10.958], [9.654, 1.178, 15.236], [3.37, 6.399, 9.918], [5.933, 0.065, 13.442], [4.288, 4.409, 15.103], [2.967, 2.868, 15.757], [0.885, 4.294, 13.543], [0.161, 1.243, 20.945], [8.514, 4.952, 17.11], [3.403, 8.783, 17.146], [0.961, 2.426, 14.384], [6.619, 1.634, 17.071], [2.845, 4.749, 13.715]]}, "structure_after_r2SCAN": {"cell_angstrom": [10.5, 10.5, 29.0], "elements": "Si Si O O Si O Si O Si Si O O O O O O Si O O Si O O Si O O O O O Si O O O O Si O O Si Si O O Si O Si Si O O Si Si O O O O O O Si O O O O O O O Si O O Si O Si Si O O Si O O O O O O Hf O Hf O O O Hf O O O O O O O Hf O O Hf O O O Hf O Hf Hf Hf Hf O Hf O Hf Hf O Hf O O O O O Hf O O Hf Hf O O Hf Hf O O O O O O O O O Hf Hf O O O Hf O Hf Hf Mg Mg Mg Mg O O Mg Mg O Zr O Zr O O O O O O", "tags": "010100001110000111011110010011111110011000011100010101100011100111101110222111122111211111221222111121221221211221212112212121111211122211211112111111111111111111", "positions_angstrom": [[4.026, 0.804, 6.342], [9.928, 4.868, 16.148], [7.85, 9.579, 5.496], [6.982, 7.401, 10.066], [6.425, 9.243, 6.254], [7.815, 1.216, 8.71], [9.622, 6.257, 6.171], [5.628, 2.714, 8.99], [7.433, 0.704, 13.767], [2.748, 2.64, 10.846], [7.524, 7.243, 12.652], [0.784, 2.546, 5.651], [5.471, 4.987, 5.703], [0.204, 5.222, 5.471], [9.85, 6.064, 7.79], [4.632, 7.592, 8.755], [6.52, 1.54, 9.712], [2.515, 9.909, 9.822], [6.724, 6.075, 7.763], [5.968, 6.716, 9.051], [10.277, 4.219, 9.711], [3.463, 4.001, 10.256], [7.833, 6.541, 11.223], [9.876, 7.841, 5.824], [8.093, 5.905, 5.662], [5.647, 0.264, 9.936], [2.8, 4.302, 5.591], [1.184, 4.244, 7.664], [6.926, 6.569, 14.03], [7.391, 1.899, 11.058], [1.305, 6.398, 9.54], [2.176, 1.969, 9.451], [9.329, 6.992, 18.658], [4.746, 4.026, 9.266], [5.261, 5.451, 9.831], [3.598, 0.368, 7.876], [8.024, 10.09, 8.62], [0.421, 7.023, 10.976], [7.568, 5.069, 14.152], [4.524, 2.376, 6.186], [1.084, 0.961, 5.954], [5.212, 10.276, 5.87], [9.383, 9.387, 6.066], [8.641, 0.751, 11.157], [7.457, 5.013, 11.181], [3.704, 1.81, 11.722], [1.238, 4.073, 6.052], [2.177, 0.593, 8.664], [4.113, 4.438, 7.843], [0.782, 0.472, 15.129], [6.049, 7.687, 5.855], [1.111, 6.181, 12.105], [2.629, 0.649, 5.474], [8.478, 9.915, 10.182], [10.343, 3.222, 10.994], [6.734, 9.429, 7.856], [9.28, 9.691, 7.671], [1.032, 0.646, 7.542], [9.934, 1.666, 10.714], [1.406, 3.239, 11.517], [0.787, 8.589, 11.105], [10.432, 10.447, 5.373], [4.257, 4.004, 6.286], [9.697, 3.853, 12.305], [7.376, 7.417, 15.316], [2.31, 9.104, 11.359], [2.606, 9.801, 12.764], [0.467, 5.274, 8.684], [1.945, 1.829, 15.32], [8.619, 0.247, 12.664], [3.339, 7.827, 11.28], [6.55, 6.152, 6.169], [5.332, 10.393, 22.623], [7.797, 8.974, 21.281], [2.782, 10.516, 22.737], [8.826, 9.122, 17.502], [0.743, 4.995, 17.085], [9.284, 3.274, 18.952], [2.379, 3.812, 17.459], [10.305, 10.544, 22.78], [9.633, 1.97, 22.427], [2.644, 7.579, 14.888], [4.195, 7.287, 18.367], [9.352, 1.122, 17.233], [9.4, 5.307, 22.294], [3.186, 0.779, 14.948], [5.58, 3.361, 14.482], [5.22, 9.019, 20.408], [6.69, 4.035, 18.992], [-0.112, 5.376, 20.596], [2.893, 7.174, 22.664], [7.822, 5.122, 21.11], [5.592, 2.224, 18.708], [0.397, 3.633, 22.573], [8.266, 6.999, 22.754], [6.553, 10.578, 21.054], [6.862, 6.678, 18.978], [0.858, 10.464, 19.086], [5.2, 5.675, 20.63], [2.534, 7.263, 17.105], [5.361, 1.917, 20.818], [4.67, 9.324, 18.362], [4.036, 8.856, 22.175], [1.726, 3.629, 21.048], [7.608, 10.74, 17.125], [2.549, 8.883, 20.761], [1.438, 10.579, 21.13], [9.318, 3.396, 15.836], [4.088, 1.67, 22.428], [0.107, 1.825, 18.554], [0.891, 8.494, 16.628], [9.459, 8.649, 22.332], [0.206, 7.059, 22.636], [6.918, 0.586, 19.111], [2.627, 5.421, 20.82], [1.42, 2.053, 16.931], [5.614, 2.36, 23.435], [5.174, 5.449, 18.457], [7.994, 10.603, 15.166], [8.484, 3.579, 23.136], [6.762, 6.948, 21.237], [8.622, 5.039, 19.105], [7.872, 1.489, 21.706], [1.43, 3.327, 19.121], [4.156, 5.557, 22.329], [7.749, 7.477, 17.263], [5.282, 6.398, 13.912], [4.116, 3.68, 18.588], [10.39, 5.564, 14.762], [3.313, 3.634, 22.498], [0.005, 8.708, 20.703], [4.288, 0.754, 18.422], [7.873, 2.29, 14.004], [5.385, 7.386, 22.611], [2.566, 1.765, 20.906], [1.52, 7.083, 21.066], [7.202, 3.67, 15.676], [5.909, 5.046, 16.543], [5.845, 4.912, 23.115], [6.308, 9.05, 17.336], [2.125, 9.499, 15.194], [1.532, 7.288, 18.895], [0.052, 8.628, 18.456], [6.674, 3.427, 22.196], [3.456, 6.963, 13.233], [4.532, 9.446, 9.309], [4.153, 0.743, 13.23], [7.736, 3.775, 12.632], [3.424, 5.466, 16.816], [9.375, 6.841, 10.717], [9.658, 1.551, 15.192], [3.352, 6.405, 9.958], [5.977, 0.318, 13.354], [4.341, 4.708, 14.984], [3.066, 3.169, 15.653], [0.951, 4.572, 13.431], [0.051, 1.739, 20.744], [8.545, 5.412, 16.917], [3.301, 9.174, 16.865], [1.048, 2.749, 14.283], [6.606, 2.078, 16.901], [2.931, 5.037, 13.536]]}, "run_times": ["melt and quench of 2 cells with the learned potential PET-MAD, 64 runs (162 atoms): 2,016 to 4,498 s each on 4 vCPUs (AMD EPYC, Intel Xeon).", "r²SCAN relaxation, 128 runs (162 atoms): 100 to 1,011 s each on 16 vCPUs (AMD EPYC, Intel Xeon).", "HSE06 single point, 4 runs (162 atoms): 415 to 846 s each on 16 vCPUs (AMD EPYC, Intel Xeon)."]}